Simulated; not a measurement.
{"formula": "Ca2Ni3Rh", "space_group": "R-3m", "property": "plasma frequency and Fermi velocity", "method": {"name": "r²SCAN", "program": "The DFT code and BoltzTraP2 26.3.1", "known_error": "In our tests on 28 metals, its plasma frequencies missed the measured ones by 13% in the median and were mostly too high, most of all in the magnets Fe and FeSn, at 1.7 and 2.6 times the measured."}, "notes": ["BoltzTraP2 interpolated the bands from 580 irreducible k-points. The sums over the Fermi surface are at 300 K, without spin–orbit coupling. The plasma frequency is Drude's, unscreened. All electrons are taken to have one mean free path λ, which isn't calculated. Correlations that make electrons heavier are left out.", "These are the figures of the magnetic order that is given, and can change much with that order."], "caution": "The crystal's structure or ground state is in some doubt; see the notes after the results.", "values": {"plasma_frequency_eV": 3.29, "rms_fermi_velocity_1e5_m_per_s": 3.55, "resistivity_times_mean_free_path_1e-16_ohm_m2": 17.3, "lowest_plasma_frequency_eV": 3.08, "highest_plasma_frequency_eV": 3.68, "resistivity_times_mean_free_path_along_best_axis_1e-16_ohm_m2": 15.1, "resistivity_times_mean_free_path_along_worst_axis_1e-16_ohm_m2": 18.6, "spin_polarisation_of_current_percent": -16}, "structure": {"cell": {"a": 5.046, "c": 12.751}, "sites": [["Ca", "6c", 0, 0, 0.3755], ["Ni", "9d", 0.5, 0, 0.5], ["Rh", "3a", 0, 0, 0]], "relaxed_in": "r²SCAN", "starting_structure": "a calculated one from the Alexandria database"}, "ground_state": {"method": "r²SCAN", "program": "dft", "energy_above_hull_meV_per_atom": 0, "magnetic_order": "ferromagnetic", "kind_of_order_is_decided_in_this_method": false}, "notes_on_the_results": {"notes": ["The plasma frequency is 3.08 eV in the ab plane and 3.68 along c, with a root mean square of 3.29.", "The resistivity times λ is 18.6 × 10⁻¹⁶ Ω m² in the ab plane and 15.1 along c, with a harmonic mean of 17.3.", "The mean plasma frequency is 2.13 eV for the majority spin and 2.51 eV for the minority spin, which add in squares. In these sums the two spins have 0.19 and 0.32 states per eV and atom, with root-mean-square velocities of 3.74 and 3.43 × 10⁵ m/s. With one relaxation time, the current's spin polarisation is 16%, in favour of the minority spin.", "The remaining notes are on the crystal's structure and ground state.", "DFT often gives a metal weak moments that the real one lacks, so this one's may not be real."]}, "run_times": {"this_property": ["r²SCAN single point with band energies, 5 runs (6 atoms, 1,024 k-points, spin-polarised): from 10 s (bands at 85 k-points) to 19 s (bands at 320 k-points) on 16 vCPUs (AMD EPYC), summing to 80 s.", "BoltzTraP2, band interpolation and Boltzmann transport, 3 runs (6 atoms, 10 bands): from 6 s (85 irreducible k-points) to 9 s (580 irreducible k-points) on 4 vCPUs (Intel Xeon), summing to 22 s.", "Together these used 23 vCPU-minutes."]}}